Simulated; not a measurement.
{"formula": "Er2S3", "space_group": "P2_1/m", "property": "the gap in a hybrid made for molecules, with unscreened exchange at long range", "method": {"name": "a long-range corrected hybrid, starting from the crystal as relaxed in r²SCAN", "program": "dft", "settings": {"hybrid": "LC-wPBE"}, "run_in": "LC-ωPBE", "as_run": ["The DFT code calculated the crystal as relaxed in r²SCAN, with no atom moved, in LC-ωPBE, which has no exact exchange at short range and 100% at long range, on PBE."], "in_general": "CAM-B3LYP (Yanai et al., 2004) and LC-ωPBE (Vydrov and Scuseria, 2006) lack a crystal's screening. Spin–orbit coupling and zero-point motion are left out. Allowing for those, in our tests CAM-B3LYP's gaps were 1 to 3 eV too wide in semiconductors and main-group oxides, and LC-ωPBE's 4 to 5, reaching 5 and 7 with partly filled d shells. CAM-B3LYP was within about 1 eV in alkali halides and alkaline-earth fluorides. The DFT code gives the levels and the moments. Our own scripts find the band edges, taking levels between the k-mesh's points from a like hybrid of shorter range.", "caveats": ["The 4f electrons of Er are held in the core, so these bands lack their levels, some of which may really lie inside a gap.", "Our PAW files hold the 4f electrons of Er in the core, as those of a trivalent ion, so its 4f moments and levels are left out unless a method treats that shell by name."]}, "notes": ["The DFT code calculated the crystal as relaxed in r²SCAN, with no atom moved, in LC-ωPBE, which has no exact exchange at short range and 100% at long range, on PBE.", "The 4f electrons of Er are held in the core, so these bands lack their levels, some of which may really lie inside a gap."], "structure": {"cell": {"a": 10.077, "b": 3.975, "c": 17.489, "beta": 98.64}, "sites": [["Er", "2e", 0.0131, 0.25, 0.1006], ["Er", "2e", 0.3112, 0.25, 0.4797], ["Er", "2e", 0.3124, 0.25, 0.7793], ["Er", "2e", 0.3758, 0.25, 0.0701], ["Er", "2e", 0.6699, 0.25, 0.7183], ["Er", "2e", 0.9515, 0.25, 0.3852], ["S", "2e", 0.1328, 0.25, 0.969], ["S", "2e", 0.1815, 0.25, 0.3187], ["S", "2e", 0.2309, 0.25, 0.6273], ["S", "2e", 0.4477, 0.25, 0.9247], ["S", "2e", 0.4928, 0.25, 0.2322], ["S", "2e", 0.5485, 0.25, 0.5759], ["S", "2e", 0.7898, 0.25, 0.8681], ["S", "2e", 0.8624, 0.25, 0.2174], ["S", "2e", 0.8844, 0.25, 0.5323]], "relaxed_in": "r²SCAN", "starting_structure": "a measured one from the Crystallography Open Database"}, "values": {"band_gap_by_LC-ωPBE_in_eV": 7.1}, "notes_on_the_results": {"notes": ["Band gap (LC-ωPBE): 7.10 eV, direct, at Γ. r²SCAN's own gap is 1.81 eV, and direct."]}, "run_times": {"this_calculation": ["LC-ωPBE single point (30 atoms, 18 k-points): 2.6 min on 32 vCPUs (AMD EPYC).", "The DFT code, double-range-separated hybrid single point with band energies (30 atoms, 18 k-points, bands at 3 k-points): 6.9 min on 32 vCPUs (Intel Xeon).", "Together these used 5.1 vCPU-hours."]}}